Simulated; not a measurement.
{"formula": "HoCoC2", "space_group": "Amm2", "property": "plasma frequency and Fermi velocity", "method": {"name": "r²SCAN", "program": "Our DFT code and BoltzTraP2 26.3.1", "known_error": "In our tests on 28 metals, its plasma frequencies missed the measured ones by 13% in the median and were mostly too high, most of all in the magnets Fe and FeSn, at 1.7 and 2.6 times the measured."}, "notes": ["BoltzTraP2 interpolated the bands from 660 irreducible k-points. The sums over the Fermi surface are at 300 K, without spin–orbit coupling. The plasma frequency is Drude's, unscreened. All electrons are taken to have one mean free path λ, which isn't calculated. Correlations that make electrons heavier are left out.", "The remaining notes are on the crystal's structure and ground state.", "Ho is calculated as trivalent, with its 4f electrons held in the core, so their moment and levels are left out. Its PAW file is pslibrary's, regenerated with an added f projector that was set by agreement with VASP."], "values": {"plasma_frequency_eV": 2.22, "rms_fermi_velocity_1e5_m_per_s": 2.52, "resistivity_times_mean_free_path_1e-16_ohm_m2": 27.2, "lowest_plasma_frequency_eV": 2.04, "highest_plasma_frequency_eV": 2.46, "resistivity_times_mean_free_path_along_best_axis_1e-16_ohm_m2": 20.5, "resistivity_times_mean_free_path_along_worst_axis_1e-16_ohm_m2": 32.9}, "structure": {"cell": {"a": 3.529, "b": 4.461, "c": 5.944}, "sites": [["Ho", "2a", 0, 0, 0], ["Co", "2b", 0.5, 0, 0.3845], ["C", "4e", 0.5, 0.1542, 0.693]], "relaxed_in": "r²SCAN", "starting_structure": "a calculated one from the Materials Project"}, "ground_state": {"method": "r²SCAN", "program": "our DFT code", "energy_above_hull_meV_per_atom": 0, "magnetic_order_without_4f_moments": "none"}, "notes_on_the_results": {"notes": ["The plasma frequency is 2.46 eV along a, 2.13 along c and 2.04 along b, with a root mean square of 2.22.", "The resistivity times λ is 20.5 × 10⁻¹⁶ Ω m² along a, 32.1 along b and 32.9 along c, with a harmonic mean of 27.2."]}, "run_times": {"this_property": ["Our DFT code, r²SCAN single point with band energies, 3 runs (4 atoms, 972 k-points): from 10 s (bands at 320 k-points) to 17 s (bands at 660 k-points) on 4 vCPUs (AMD EPYC), summing to 40 s.", "BoltzTraP2, band interpolation and Boltzmann transport, 2 runs (4 atoms, 2 bands): 3 s (256 irreducible k-points) and 4 s (660 irreducible k-points) on 4 vCPUs (AMD EPYC).", "Together these used 3.1 vCPU-minutes."]}}